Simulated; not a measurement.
{"formula": "Zr6PtGe2", "space_group": "P-62m", "property": "plasma frequency and Fermi velocity", "method": {"name": "r²SCAN", "program": "The DFT code and BoltzTraP2 26.3.1", "known_error": "In our tests on 28 metals, its plasma frequencies missed the measured ones by 13% in the median and were mostly too high, most of all in the magnets Fe and FeSn, at 1.7 and 2.6 times the measured."}, "notes": ["BoltzTraP2 interpolated the bands from 247 irreducible k-points. The sums over the Fermi surface are at 300 K, without spin–orbit coupling. The plasma frequency is Drude's, unscreened. All electrons are taken to have one mean free path λ, which isn't calculated. Correlations that make electrons heavier are left out."], "structure": {"cell": {"a": 7.625, "c": 3.648}, "sites": [["Zr", "3f", 0.411, 0, 0], ["Zr", "3g", 0.7388, 0, 0.5], ["Pt", "1a", 0, 0, 0], ["Ge", "2d", "1/3", "2/3", 0.5]], "relaxed_in": "r²SCAN", "starting_structure": "a calculated one from the Alexandria database"}, "values": {"plasma_frequency_eV": 3.01, "rms_fermi_velocity_1e5_m_per_s": 2.87, "resistivity_times_mean_free_path_1e-16_ohm_m2": 16.4, "lowest_plasma_frequency_eV": 1.97, "highest_plasma_frequency_eV": 4.41, "resistivity_times_mean_free_path_along_best_axis_1e-16_ohm_m2": 8.02, "resistivity_times_mean_free_path_along_worst_axis_1e-16_ohm_m2": 34.6}, "ground_state": {"method": "r²SCAN", "program": "dft", "energy_above_hull_meV_per_atom": 49, "magnetic_order": "none"}, "notes_on_the_results": {"notes": ["The plasma frequency is 1.97 eV in the ab plane and 4.41 along c, with a root mean square of 3.01. On their own k-mesh, these sums have 0.86 states per eV and atom at the Fermi level.", "The resistivity times λ is 34.6 × 10⁻¹⁶ Ω m² in the ab plane and 8.02 along c, with a harmonic mean of 16.4."]}, "run_times": {"this_property": ["r²SCAN single point with band energies (9 atoms, 275 k-points, bands at 49 k-points): 20 s on 4 vCPUs (AMD EPYC).", "r²SCAN single point with band energies, 4 runs (9 atoms, 275 k-points): from 13 s (bands at 120 k-points) to 28 s (bands at 320 k-points) on 16 vCPUs (AMD EPYC), summing to 78 s.", "BoltzTraP2, band interpolation and Boltzmann transport, 3 runs (9 atoms, 9 bands): from 4 s (49 irreducible k-points) to 5 s (247 irreducible k-points) on 4 vCPUs (AMD EPYC), summing to 14 s.", "Together these used 23 vCPU-minutes."]}}